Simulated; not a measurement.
{"formula": "Y3PO3", "space_group": "C2/m", "property": "barrier to an ion's migration", "of": {"ion": "Y", "charge": 3, "mechanism": "vacancy", "path": "the easiest"}, "method": {"name": "r²SCAN in a supercell, on paths from nudged elastic bands in the learned potential PET-MAD", "program": "The DFT code, with UPET 0.3.1 and ASE 3.30 for the paths", "known_error": ""}, "notes": ["The barrier is the least energy, above the lowest form of one isolated vacancy, at which the hops that were found join into an endless path. The energy to make the vacancy, its binding to other defects, and zero-point motion are left out.", "The supercell has 70 atoms and repeats every 11.2 Å, with the crystal's lattice held. The vacancy is made by removing Y³⁺, against a uniform background charge, so no polaron goes with it. A real vacancy may take a lower charge than that.", "The potential's own figures come from structures that the learned potential PET-MAD relaxed and DFT didn't. The potential was trained on r²SCAN, and has no notion of charge.", "Within one search, any second potential only recalculates the energies, with no atom moved, and its figures aren't given here.", "An element's sites are numbered in the order in which the structure lists them.", "The search follows a limited number of forms and hops, and can miss a lower path.", "Fixed settings of the search for hops, unless a run says otherwise: BFGS relaxes the defect's forms to 0.015 eV/Å or for 150 steps, whichever comes first. Each hop is first relaxed halfway along, in up to 5 of the roomiest ways past the atoms in between. Only hops that may bear on a barrier, and a few more, get a band, by one of those ways. Another way gets one only if its middle lies below that band's top, so a lower way can be missed. A band starts with 5 to 9 images between its ends, and has springs of 1 eV/Å² and the improved tangent. FIRE moves it to 0.3 eV/Å or for 25 steps, and then, with its top image climbing and looser limits for the others, to 0.04 eV/Å or for 80 steps. A band that passes a resting place is split there. A top image that hasn't settled is then moved on its own, by BFGS. A hop is given up if its ends relax to other places, if over 0.12 eV/Å is left on its top image, or if an atom jumps over 2.2 Å between images. In a larger cell BFGS relaxes each form and saddle to 0.01 eV/Å or for 110 steps, with a saddle kept from moving along its unstable mode, or along its band if none is found. It counts as lost there if its fastest atom's distance to one of its 4 nearest neighbours changes by over 0.3 Å. Any band still running 120 minutes into the search is stopped, and so is any relaxation at 180 minutes.", "Fixed settings of the denser bands in PET-MAD: up to 12 hops that still have no saddle, and may decide the easiest path or the barrier that was asked for, get such bands from two starts, and keep the lower. Those have 7 to 35 images between their ends, whatever number the run has set, and springs of 5 eV/Å². FIRE moves them whole for up to 250 steps, and only then do their top images climb, by BFGS. They are given up 220 minutes into the search, and in this potential the search's other two limits on time are 180 minutes longer than usual.", "Fixed settings of DFT's correction of a hop: it takes up to 10 quasi-Newton steps, which start from the potential's force constants and move no atom over 0.2 Å. They end once the next is predicted to change the energy by under 0.02 eV, or 0.06 after the last that is allowed, and that change is added. A saddle whose first forces reach 0.15 eV/Å (rms) is also tested by a step off it, if any step is left.", "The remaining notes are on the crystal's structure and ground state.", "The gap in r²SCAN is typically 20 to 30% too narrow, by our tests."], "caution": "Some of these results are doubtful; see the notes after them.", "structure": {"cell": {"a": 12.798, "b": 3.699, "c": 11.544, "beta": 118.67}, "sites": [["Y", "4i", 0.1129, 0, 0.4425], ["Y", "4i", 0.1256, 0, 0.8896], ["Y", "4i", 0.3299, 0, 0.785], ["P", "4i", 0.3815, 0, 0.316], ["O", "4i", 0.0675, 0, 0.201], ["O", "4i", 0.3104, 0, 0.5883], ["O", "4i", 0.3357, 0, 0.9853]], "relaxed_in": "r²SCAN", "starting_structure": "a guess, made by putting other elements into a known structure and scaling its cell"}, "values": {"barrier_eV": 1.47, "path_crosses_the_crystal": "along b", "hops_calculated_in_DFT": [{"between": "Y2 and Y2", "length_Å": 3.7, "direction": "along b", "saddle_above_the_lowest_form_eV": 1.47}], "neighbours_of_the_moving_ion": {"at_the_limiting_saddle": "2 O at 2.07 to 2.11 Å, 1 more O at 2.67 Å and 1 P at 2.70 Å", "nearest_other_atom_there": "P at 3.17 Å", "nearest_O_there_had_they_not_moved": "1.93 to 1.96 Å", "nearest_O_when_it_is_on_its_lattice_site": "4 at 2.17 to 2.37 Å"}, "by_the_learned_potential_alone": {"barrier_without_size_correction_eV": null, "energies_along_the_limiting_hop_without_size_correction_eV": [0.0, 0.03, 0.15, 0.32, 0.49, 0.73, 1.03, 1.28, 1.45, 1.52, 1.5, 1.46, 1.43, 1.37, 1.35, 1.34, 1.34, 1.37, 1.42, 1.45, 1.48, 1.5, 1.44, 1.28, 1.04, 0.75, 0.51, 0.33, 0.15, 0.04, 0.0], "limiting_hop_bows_by_Å": 0.8}}, "ground_state": {"method": "r²SCAN", "program": "dft", "energy_above_hull_meV_per_atom": 99, "magnetic_order": "none"}, "notes_on_the_results": {"notes": ["As the potential relaxes it in this supercell, without DFT, the vacancy is lowest at Y2. It is 0.80 eV higher at Y3 and 1.15 eV higher at Y1.", "The barrier isn't corrected for the strain between the defect and its periodic copies, which is often worth 0.1 eV. The potential's correction, from a cell of 280 atoms (18.2 Å), wasn't applied, since its energies shift there against each other by up to 0.32 eV, which is more than strain would explain, so the cell's size may matter more than usual. With the larger cell's energies, the potential's own barrier would go from 1.52 to 1.20 eV. No elastic band was run there, and its forms and saddles were only relaxed again, so one of them may have turned into another. By a sum over point charges, the charge's interaction with its copies makes the barrier too high by about 1.2 eV divided by the static permittivity, which wasn't calculated.", "In the potential, and before any correction for the cell's size, the limiting hop has a resting place on the way, 0.18 eV below the saddle.", "On the potential's vacancy and saddle, r²SCAN found forces of 0.27 eV/Å (rms). Relaxing them in r²SCAN moved atoms by up to 0.11 Å. That took 2 steps for the vacancy and 5 steps for the saddle.", "Of 19 candidate hops, the potential has a finished band for 13. The search dropped 5 of the 19 beforehand, for lying over about 5 eV halfway or for sliding to another resting place. With no correction for the cell's size, it has the limiting hop's top at 1.52 eV. The lowest hops that this calculation left to the potential are one from Y3 to Y1, of 3.56 Å, with its top at 2.35 eV; one from Y2 to Y3, of 3.36 Å along [2 0 −1], at 2.42 eV; one from Y2 to Y2, of 4.97 Å along [1 0 −1], at 2.58 eV. Those with no finished band include one from Y3 to Y3, of 4.78 Å in the ac plane, whose roughly relaxed middle lies at 2.60 eV.", "No barrier is given for all three directions, since DFT didn't settle the saddle in 10 steps from the learned potential's structure.", "The potential's own barrier has no value, since the top of a hop that may decide the barrier changes from 1.52 to 1.20 eV between supercells of 70 and 280 atoms. Taken as they stand, its energies give 1.52 eV in this supercell."]}, "run_times": {"this_property": ["The learned potential PET-MAD, relaxations and nudged elastic bands for a vacancy's hops, then single points of the smaller cell in PET-OMat (69 atoms, at least 13 paths, minima and saddles relaxed again with 279 atoms): 89 min on 16 vCPUs (AMD EPYC).", "The learned potential PET-MAD, finite-difference Hessian to precondition DFT's steps, 2 runs (69 atoms): 48 to 51 s each on 4 vCPUs (Intel Xeon).", "r²SCAN single point, 9 runs (69 atoms, 1 k-point, charged cell): 16 to 28 s each on 4 vCPUs (Intel Xeon), summing to 3.2 min.", "Together these used 24 vCPU-hours."]}}